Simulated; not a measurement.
{"formula": "Y4CTe", "space_group": "C2/c", "property": "orbital make-up of the electronic states", "method": {"name": "r²SCAN, with Löwdin's projections of the states", "program": "our DFT code", "known_error": "In our tests on 61 crystals, our DFT code and VASP agreed within 0.05 eV on a centre and 1 point on a share nine times in ten, but another choice of orbitals often changes a share by 10 to 60% of itself, and typically moves a centre by 0.1 eV, or by 0.3 for an early metal's d and 0.7 for a metal's p."}, "notes": ["Our DFT code projects the states on free atoms' orbitals, made orthogonal by Löwdin's method, and our own script averages over energy, so counts and shares are approximate.", "A shell's centre is the mean energy of the middle 80% of its filled states, over all its element's atoms, and its marks are the means around their 10% and 90% points. Its count includes its share of the bonds, so a formally empty shell has one too.", "Energies are from the Fermi level, and states are counted down to −17 eV. A shell may have gaps between its marks, so its centre is a mean and needn't be a level. Weight in a distant band can pull a mark far out, and the centre too.", "Densities of states are of both spins, and are converged to about 5%, except beside narrow peaks and in dips. Those at the Fermi level are averaged over about 0.1 eV, so beside a steep edge they take in its tail.", "The rest of the states lies in shells that aren't named, such as most elements' outer s, or in no orbital, as between the atoms. Most metals' empty p shells aren't projected on, so their neighbours' counts and shares take in part of that weight.", "The d shell of Y is wide enough to take in part of the neighbours' states, so its weight in the filled states and at the Fermi level can be too high.", "These states are calculated without spin–orbit coupling, which would split Te 5p."], "caution": "The crystal's structure or ground state is in some doubt; see the notes after the results.", "values": {"filled_shells": {"Y 4d": {"electrons_per_atom": 2.0, "centre_eV": null, "lower_mark_eV": null, "upper_mark_eV": -0.2}, "C 2p": {"electrons_per_atom": 3.3, "centre_eV": -2.26, "lower_mark_eV": -2.8, "upper_mark_eV": -1.5}, "Te 5s": {"electrons_per_atom": 1.6, "centre_eV": -12.47, "lower_mark_eV": -12.6, "upper_mark_eV": -11.6}, "Te 5p": {"electrons_per_atom": 4.5, "centre_eV": -4.28, "lower_mark_eV": null, "upper_mark_eV": -2.8}}, "states_at_the_fermi_level_per_eV_per_atom": 0.65, "mean_states_per_eV_per_atom_in_ranges_from_the_fermi_level": {"−1.5 to 0 eV": 0.66, "−0.3 to 0 eV": 1.13, "0 to 0.3 eV": 0.47, "0 to 1.5 eV": 0.65}, "shares_at_the_fermi_level_percent": {"Y 4d": 85, "C 2p": 3, "Te 5p": 2, "the rest": 10}, "states_at_the_fermi_level_per_eV_per_atom_of_its_element": {"Y 4d": 0.84, "C 2p": 0.13, "Te 5s": 0.005, "Te 5p": 0.064}}, "structure": {"cell": {"a": 8.325, "b": 14.311, "c": 6.374, "beta": 122.69}, "sites": [["Y", "8f", 0.1466, 0.2005, 0.1667], ["Y", "8f", 0.2094, 0.0519, 0.6979], ["C", "4e", 0, 0.0643, 0.25], ["Te", "4e", 0, 0.603, 0.25]], "relaxed_in": "r²SCAN", "starting_structure": "a calculated one from the Alexandria database"}, "ground_state": {"method": "r²SCAN", "program": "our DFT code", "energy_above_hull_meV_per_atom": 98, "magnetic_order": "ferromagnetic", "kind_of_order_is_decided_in_this_method": false}, "notes_on_the_results": {"notes": ["Part of Y 4d lies far down, among the s bands, which pull its lower mark down to −6.4 eV, and can pull its centre too, which comes out at −1.68 eV, so neither is given as a value.", "Part of Te 5p lies far down, among the s bands, which pull its lower mark down to −4.9 eV, so that isn't given as a value.", "Within 1.5 eV of the Fermi level the density of states, per eV and atom and averaged over about 0.1 eV, is highest (1.22) at −0.20 eV. It stays above half of that from −0.58 to +0.03 eV. Within 1.5 eV of the Fermi level it is lowest (0.044) at the lower end of that range.", "The remaining notes are on the crystal's structure and ground state.", "The magnetic order is undecided, since the lowest states are too close to rank with confidence. DFT often gives a metal weak moments that the real one lacks, so this one's may not be real."]}, "run_times": {"this_property": ["Our DFT code, r²SCAN single point with density of states (12 atoms, 7×7×7 k-mesh, 12×12×12 k-mesh for the density of states, spin-polarised): 3.2 min on 16 vCPUs (AMD EPYC)."]}}